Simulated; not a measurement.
{"formula": "C10H10BCl3CuF4N2S2", "space_group": "P-1", "property": "band gap", "method": {"name": "HSE06, without phonons or spin–orbit coupling", "program": "dft", "known_error": "In our tests on 44 magnetic insulators of 3d metals, HSE06 missed the measured gap, mostly an edge of absorption, by 0.7 eV on average, and was usually too wide."}, "notes": ["Excitations within a partly filled d shell can absorb light far below this gap.", "Coordinates of k are in the reciprocal axes of the conventional cell.", "The remaining notes are on the crystal's structure and ground state.", "r²SCAN binds monovalent Cu in halides too weakly against divalent Cu and the metal, by 0.3 to 0.5 eV for each Cu atom in our tests against measurement. So it makes the real CuCl, CuBr and CuI unstable, and halides with less Cu too stable.", "r²SCAN+rVV10 can choose the wrong magnetic order, or give one to a crystal that really has none."], "values": {"band_gap_eV": 3.0, "gap_type": "indirect, but nearly direct", "valence_top_at": "zone-boundary point k = (0, 0.5, −0.5)", "conduction_bottom_at": "zone-boundary point k = (−0.5, 0.5, 0.5)", "least_direct_gap_eV": 3.01, "least_direct_gap_at": "zone-boundary point k = (−0.5, 0.5, 0.5)", "sizes_of_the_largest_moments_within_atomic_spheres_μB": {"Cu": 0.65}}, "structure": {"cell": {"a": 5.889, "b": 9.765, "c": 14.108, "alpha": 94.8, "beta": 94.57, "gamma": 99.43}, "sites": [["N", "2i", 0.128, 0.1839, 0.1154], ["N", "2i", 0.1977, 0.6633, 0.4328], ["H", "2i", 0.0161, 0.0546, 0.6205], ["H", "2i", 0.0293, 0.3697, 0.1606], ["H", "2i", 0.0643, 0.4544, 0.3944], ["H", "2i", 0.0816, 0.1399, 0.8424], ["H", "2i", 0.2237, -0.0048, 0.0732], ["H", "2i", 0.2841, 0.4923, 0.6997], ["H", "2i", 0.2593, 0.2359, 0.0814], ["H", "2i", 0.2917, 0.7496, 0.7518], ["H", "2i", 0.3173, 0.8735, 0.4698], ["H", "2i", 0.3405, 0.6392, 0.4702], ["Cu", "2i", 0.2754, 0.5848, 0.988], ["B", "2i", 0.2897, 0.2379, 0.4088], ["C", "2i", 0.0053, 0.1641, 0.6204], ["C", "2i", 0.0081, 0.7423, 0.8374], ["C", "2i", 0.0358, 0.56, 0.3876], ["C", "2i", 0.0635, 0.0275, 0.839], ["C", "2i", 0.1041, 0.045, 0.113], ["C", "2i", 0.154, 0.409, 0.6635], ["C", "2i", 0.176, 0.2686, 0.6687], ["C", "2i", 0.1801, 0.8088, 0.7891], ["C", "2i", 0.1799, 0.7984, 0.4303], ["C", "2i", 0.2062, 0.9536, 0.7884], ["S", "2i", 0.4148, 0.2385, 0.7414], ["S", "2i", 0.4145, 0.0299, 0.7171], ["Cl", "2i", 0.0204, 0.383, 0.9216], ["Cl", "2i", 0.4514, 0.8081, 0.0205], ["Cl", "2i", 0.4825, 0.4618, 0.1222], ["F", "2i", 0.0507, 0.2344, 0.4007], ["F", "2i", 0.3432, 0.1265, 0.4575], ["F", "2i", 0.3724, 0.2343, 0.3192], ["F", "2i", 0.3968, 0.3654, 0.4629]], "relaxed_in": "r²SCAN+rVV10", "starting_structure": "a measured one from the Crystallography Open Database"}, "ground_state": {"method": "r²SCAN+rVV10", "program": "dft", "energy_above_hull_meV_per_atom": 172, "band_gap_eV": 1.33, "magnetic_order": "antiferromagnetic"}, "run_times": {"this_property": ["HSE06 single point with band energies (66 atoms, 8 k-points, bands at 4 k-points, spin-polarised): 94 s on 32 vCPUs (AMD EPYC)."]}}